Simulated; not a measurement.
{"formula": "NiPd3Pt4", "space_group": "C2/m", "property": "relaxed structure and formation energy", "method": {"name": "r²SCAN", "program": "dft", "known_error": "On magnetic metals in our tests, it missed measured formation enthalpies by 0.08 eV per atom and volumes by 2% on average. Its competing phases and elements may have used any of our builds. Put on one zero, their energies agreed within 0.13 meV per atom in nine of ten, but about one magnetic run in fifty ended in another state."}, "notes": ["A learned potential took the relaxation's first steps, and DFT finished it. No distortion of lower symmetry was looked for, except any that an order of spins or orbitals brings, so the crystal may be unstable against one.", "The values with spin–orbit coupling rest on a further run, with no atom moved and the spins started along c. All the others leave it out.", "The hull is built from a list of measured and predicted phases of these elements, in the same method. Most of those were relaxed by a learned potential and then loosely by DFT, which in a few left the potential's cell as it was.", "In our tests the cohesive energies of 22 transition metals missed by 0.4 eV per atom on average, and a compound carries its elements' errors in proportion.", "The states at the Fermi level are averaged over about 0.1 eV.", "A label such as Pd1 counts that element's sites, in the structure's order.", "The formation energy is relative to ferromagnetic fcc Ni, fcc Pd (ferromagnetic in r²SCAN, unlike the real metal; the moments lower that metal by about 10 meV per Pd atom) and fcc Pt.", "Our list of phases has no other structure of this formula, so none was compared.", "r²SCAN can give a metal moments that are too large, or that the real one lacks, and can choose the wrong order."], "structure": {"cell": {"a": 8.737, "b": 3.872, "c": 7.775, "beta": 116.67}, "sites": [["Ni", "2a", 0, 0, 0], ["Pd", "2c", 0, 0, 0.5], ["Pd", "4i", 0.4985, 0, 0.7551], ["Pt", "4i", 0.247, 0, 0.368], ["Pt", "4i", 0.2516, 0, 0.8789]], "relaxed_in": "r²SCAN", "before_relaxation": {"source": "a calculated one from the Alexandria database", "space_group": "C2/m", "cell": {"a": 8.78, "b": 3.915, "c": 7.835, "beta": 116.55}, "sites": [["Ni", "2a", 0, 0, 0], ["Pd", "2c", 0, 0, 0.5], ["Pd", "4i", 0.498, 0, 0.7561], ["Pt", "4i", 0.2485, 0, 0.3695], ["Pt", "4i", 0.2504, 0, 0.8792]]}}, "values": {"formation_energy_eV_per_atom": -0.051, "energy_above_hull_meV_per_atom": 28, "cohesive_energy_eV_per_atom": 5.01, "band_gap_eV": 0.0, "states_at_fermi_level_per_eV_per_atom": 1.26, "unenhanced_sommerfeld_coefficient_mJ_per_K2_per_mol_of_atoms": 2.98, "density_g_per_cm3": 16.37, "volume_Å3_per_atom": 14.69, "magnetic_order": "ferromagnetic", "kind_of_order_is_decided_in_this_method": true, "net_moment_μB_per_formula_unit": 2.87, "formation_energy_with_spin_orbit_eV_per_atom": -0.05, "band_gap_with_spin_orbit_eV": 0.0, "states_at_fermi_level_with_spin_orbit_per_eV_per_atom": 1.26, "dimensions_of_bonding": 3, "is_polar": false, "nearest_neighbours_Å": {"Ni–Pt": 2.7, "Pd–Pt": 2.7}, "neighbours": {"Ni": "8 Pt (2 at 2.70, 4 at 2.74 and 2 at 2.75 Å) and 4 Pd at 2.71 Å [cuboctahedron]", "Pd1": "8 Pt at 2.77 Å and 4 Pd at 2.78 Å [cuboctahedron]", "Pd2": "8 Pt at 2.70 to 2.82 Å, 2 Ni at 2.71 Å and 2 Pd at 2.78 Å [cuboctahedron]", "Pt1": "1 Ni at 2.70 Å, 7 Pd at 2.72 to 2.82 Å and 4 Pt (2 at 2.73 and 2 at 2.80 Å) [cuboctahedron]", "Pt2": "5 Pd (1 at 2.70, 1 at 2.73 and 3 at 2.77 Å), 4 Pt (2 at 2.71 and 2 at 2.73 Å) and 3 Ni (2 at 2.74 and 1 at 2.75 Å) [cuboctahedron]"}, "shortest_distances_of_other_pairs_Å": {"Ni–Ni": 3.87}, "lowest_mixture_of_other_formulas": [{"formula": "PdPt", "space_group": "R-3m", "share_of_atoms": 0.5, "formation_energy_eV_per_atom": -0.04, "structure_is_from": "the Materials Project"}, {"formula": "NiPdPt2", "space_group": "P4/mmm", "share_of_atoms": 0.5, "formation_energy_eV_per_atom": -0.12, "structure_is_from": "Alexandria"}], "energy_above_that_mixture_meV_per_atom": 28}, "run_times": {"relaxation_and_ground_state": ["The learned potential PET-OMat, first guess at the structure, which DFT may not use (8 atoms): 9 s on 4 vCPUs (AMD EPYC).", "r²SCAN single point, 6 runs (8 atoms): from 15 s (100 k-points, spin-polarised) to 28 s (300 k-points, spin-polarised, light settings) on 4 vCPUs (AMD EPYC), summing to 2.2 min.", "r²SCAN single point, 12 runs (spin-polarised): from 13 s (16 atoms, 144 k-points, light settings) to 2.0 min (32 atoms, 96 k-points, light settings) on 16 vCPUs (AMD EPYC), summing to 11 min.", "r²SCAN relaxation, 3 runs (spin-polarised): from 21 s (8 atoms, 375 k-points, 4 steps) to 3.1 min (32 atoms, 240 k-points, 4 steps) on 16 vCPUs (AMD EPYC), summing to 4.3 min.", "r²SCAN single point with band energies (8 atoms, 960 k-points, bands at 546 k-points, spin-polarised): 35 s on 16 vCPUs (AMD EPYC).", "r²SCAN single point with density of states (8 atoms, 192 k-points, 1,536-point k-mesh for the density of states, spin-polarised): 23 s on 16 vCPUs (AMD EPYC).", "r²SCAN+SOC single point with density of states (8 atoms, 192 k-points, 1,536-point k-mesh for the density of states): 72 s on 16 vCPUs (AMD EPYC).", "Together these used 4.9 vCPU-hours."]}}